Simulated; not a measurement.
{"material": "amorphous Al₇₁Na₂₉ oxide", "family": "silicate glasses and oxynitrides", "design": {"base": "Al", "second": "Na", "second_percent": 29, "third": null, "third_percent": 0, "fourth": null, "fourth_percent": 0, "nitrogen": 0}, "nominal_atomic_percent": {"Al": 32.13, "Na": 13.12, "O": 54.75}, "method": "One cell of this glass, which learned potentials quenched from the melt and DFT then relaxed. One cell's values scatter about the glass's. Springs kept the hot anions from pairing. So fast a quench leaves more disorder than a real glass has, and the composition may really crystallise or unmix. VASP then calculated the cells in r²SCAN+rVV10 at one k-point, without spin. A cell counts as relaxed if no force is over 0.15 eV/Å. A learned potential proposes how the ions follow a strain or a field, and directions in which it slides are pinned. That can leave one cell's modulus a fifth too high. The moduli are Voigt's averages, an upper bound. Neighbours are counted within 1.32 times the cation's usual distance to its three nearest anions, and their means are over the cations. The mean bond length averages each kind of bond's median. The formation energy is from the elements' crystals and molecules, whose runs had their own cutoff and k-meshes, with no correction. The electrons' responses are plain r²SCAN's. The spectrum is of independent electrons on a finer mesh, with the empty bands raised by HSE06's shift. Tauc's line is fitted where α is 30,000 to 200,000 per cm, and no gap is given where it ends well below the cells' lowest transitions. The index is at 633 nm, from ε∞ in a finite field, with that spectrum's dispersion.", "check_against_measurements": {"summary": "Against measurements on dense films and bulk glasses of oxides and oxynitrides, this method's mean error, and its root-mean-square error in a change, were: density 1% low and 5% (45 cases); Young's modulus 18% low and 21% (29 cases); index 1% high and 3% (34 cases); dielectric constant κ 3% low and 37% (76 cases); Tauc gap 13% low and 23% (31 cases, and 1 with no value). Over amorphous materials of all sorts, they were 1% high and 2% for 50 bond lengths, and 1% high and 13% for 53 coordination numbers. No formation energy or thermal conductivity was compared.", "properties": {"density": {"bar": "met", "least_change_taken_as_resolved": "12%"}, "Young's modulus": {"bar": "missed, with an error in a change of 21% (23% among films), against a bar of 11% and 64% for predicting no change", "least_change_taken_as_resolved": "26%"}, "refractive index": {"bar": "missed, with an error in a change of 4.1% among films, against a bar of 3.5% and 19% for predicting no change", "least_change_taken_as_resolved": "7%"}, "dielectric constant κ": {"bar": "missed, with an error in a change of 37% (45% among films), against a bar of 15% and 90% for predicting no change", "least_change_taken_as_resolved": "57%"}, "Tauc gap": {"bar": "missed, with an error in a change of 23%, against a bar of 9% and 39% for predicting no change", "least_change_taken_as_resolved": "26%"}, "mean bond length": {"bar": "missed, with an error in a change of 2.7% among films, against a bar of 2% and 22% for predicting no change", "least_change_taken_as_resolved": "4%"}, "mean coordination number": {"bar": "missed, with an error in a change of 13% (15% among films), against a bar of 10% and 69% for predicting no change", "least_change_taken_as_resolved": "17%"}}}, "atoms_in_the_cell": {"Al": 31, "Na": 13, "O": 53}, "density_g_per_cm3": 2.785, "youngs_modulus_gpa": 105.206, "mean_coordination": 4.682, "mean_bond_length_angstrom": 2.028, "formation_energy_ev_per_atom": -2.98, "bulk_modulus_gpa": 89.513, "shear_modulus_gpa": 40.336, "failures": [], "structure_from_the_learned_potential": {"cubic_cell_side_angstrom": 10.58, "positions_angstrom": {"Al": [[6.59, 8.18, 0.084], [4.564, 4.214, 1.358], [7.344, 8.84, 5.547], [7.59, 7.43, 8.162], [6.61, 4.721, 3.942], [0.687, 7.865, 0.333], [3.606, 10.416, 9.321], [5.227, 6.853, 2.591], [10.419, 3.011, 6.075], [9.775, 0.379, 4.897], [2.683, 2.44, 5.96], [3.523, 7.586, 9.777], [0.559, 10.199, 2.477], [10.039, 5.345, 4.17], [5.408, 5.387, 9.038], [8.028, 0.166, 1.955], [10.268, 1.804, 0.293], [6.975, 5.169, 0.876], [6.654, 10.396, 8.124], [9.046, 1.642, 8.015], [10.562, 8.422, 5.152], [2.657, 10.463, 4.414], [4.676, 0.153, 6.312], [0.123, 7.163, 8.063], [2.645, 1.483, 0.585], [3.461, 9.16, 1.467], [5.71, 9.79, 3.354], [10.258, 4.751, 1.029], [2.468, 8.406, 6.916], [1.929, 5.429, 6.41], [4.951, 3.613, 6.365]], "Na": [[9.239, 9.738, 10.024], [1.256, 2.79, 3.051], [4.978, 6.589, 6.081], [9.65, 4.678, 8.972], [0.962, 0.264, 7.861], [8.654, 7.911, 2.627], [1.813, 3.533, 8.926], [7.449, 1.879, 5.76], [6.898, 2.292, 10.461], [7.899, 5.07, 6.574], [8.706, 2.958, 2.847], [1.85, 6.304, 2.453], [4.821, 2.024, 3.418]], "O": [[4.91, 10.543, 8.181], [6.879, 7.543, 6.605], [1.117, 5.709, 7.941], [6.5, 10.276, 6.316], [4.332, 1.927, 6.498], [0.398, 6.209, 0.57], [2.376, 9.843, 2.736], [1.268, 2.415, 6.909], [2.977, 9.942, 6.195], [6.857, 8.672, 3.929], [10.093, 1.143, 9.294], [5.737, 4.611, 7.526], [10.556, 8.925, 1.479], [5.644, 4.357, 10.473], [0.332, 3.412, 0.112], [8.558, 4.654, 0.593], [3.731, 0.053, 0.554], [0.773, 9.979, 4.533], [9.148, 3.273, 7.294], [1.011, 1.091, 1.36], [3.506, 2.83, 1.358], [0.503, 4.651, 5.475], [9.034, 9.209, 5.346], [9.074, 6.61, 7.902], [6.62, 6.815, 1.423], [4.54, 10.503, 4.473], [5.642, 6.124, 4.091], [8.698, 1.515, 1.027], [9.504, 0.727, 6.621], [2.929, 8.823, 8.605], [4.872, 8.482, 10.447], [6.713, 6.568, 9.448], [8.323, 4.942, 4.275], [7.582, 9.323, 1.011], [9.94, 2.174, 4.595], [2.463, 7.969, 0.593], [10.486, 7.038, 4.136], [6.246, 4.13, 2.259], [6.016, 3.454, 5.0], [3.845, 6.074, 9.079], [0.008, 4.557, 2.72], [2.568, 1.288, 9.394], [7.326, 8.993, 8.966], [9.415, 0.052, 3.1], [0.22, 8.32, 9.333], [2.524, 1.657, 4.428], [3.232, 4.169, 6.114], [6.518, 0.639, 2.716], [2.829, 6.926, 6.078], [4.685, 8.544, 2.544], [7.391, 1.324, 8.485], [4.0, 5.761, 1.886], [0.699, 8.277, 6.75]]}}, "structure_relaxed_by_dft": {"cubic_cell_side_angstrom": 10.575, "positions_angstrom": {"Al": [[6.585, 8.181, 0.098], [4.566, 4.222, 1.358], [7.344, 8.826, 5.547], [7.58, 7.421, 8.172], [6.609, 4.725, 3.938], [0.678, 7.863, 0.337], [3.595, 10.423, 9.314], [5.239, 6.866, 2.595], [10.417, 3.02, 6.071], [9.771, 0.371, 4.903], [2.681, 2.435, 5.953], [3.518, 7.581, 9.78], [0.559, 10.188, 2.482], [10.043, 5.343, 4.16], [5.407, 5.381, 9.031], [8.035, 0.172, 1.961], [10.272, 1.802, 0.287], [6.977, 5.18, 0.855], [6.646, 10.391, 8.125], [9.032, 1.636, 8.012], [10.57, 8.417, 5.148], [2.664, 10.457, 4.406], [4.677, 0.152, 6.307], [0.118, 7.167, 8.061], [2.645, 1.492, 0.592], [3.468, 9.147, 1.461], [5.714, 9.797, 3.355], [10.255, 4.742, 1.022], [2.47, 8.408, 6.915], [1.933, 5.434, 6.396], [4.95, 3.611, 6.358]], "Na": [[9.228, 9.739, 10.029], [1.179, 2.731, 3.078], [4.973, 6.587, 6.08], [9.67, 4.68, 8.961], [0.938, 0.24, 7.854], [8.656, 7.93, 2.637], [1.824, 3.521, 8.911], [7.458, 1.872, 5.734], [6.888, 2.289, 10.476], [7.9, 5.074, 6.571], [8.682, 2.968, 2.835], [1.86, 6.269, 2.438], [4.819, 2.034, 3.417]], "O": [[4.9, 10.537, 8.174], [6.877, 7.53, 6.609], [1.111, 5.713, 7.923], [6.497, 10.262, 6.315], [4.332, 1.927, 6.486], [0.386, 6.205, 0.557], [2.375, 9.825, 2.735], [1.263, 2.407, 6.902], [2.979, 9.938, 6.189], [6.856, 8.672, 3.928], [10.087, 1.139, 9.286], [5.742, 4.61, 7.518], [10.537, 8.92, 1.482], [5.64, 4.357, 10.465], [0.349, 3.407, 0.11], [8.555, 4.633, 0.583], [3.717, 0.052, 0.551], [0.777, 9.976, 4.535], [9.144, 3.266, 7.286], [1.011, 1.081, 1.358], [3.517, 2.83, 1.366], [0.51, 4.649, 5.465], [9.035, 9.185, 5.34], [9.066, 6.604, 7.909], [6.636, 6.821, 1.43], [4.542, 10.508, 4.469], [5.636, 6.122, 4.093], [8.706, 1.517, 1.031], [9.473, 0.703, 6.623], [2.927, 8.824, 8.605], [4.861, 8.468, 10.47], [6.711, 6.556, 9.461], [8.325, 4.947, 4.27], [7.578, 9.328, 1.016], [9.918, 2.17, 4.603], [2.45, 7.97, 0.592], [10.498, 7.033, 4.128], [6.246, 4.143, 2.254], [6.019, 3.455, 4.995], [3.847, 6.079, 9.057], [0.014, 4.548, 2.713], [2.565, 1.304, 9.39], [7.31, 8.984, 8.973], [9.416, 0.051, 3.109], [0.209, 8.327, 9.331], [2.52, 1.654, 4.421], [3.229, 4.169, 6.104], [6.529, 0.653, 2.73], [2.825, 6.933, 6.064], [4.688, 8.552, 2.553], [7.38, 1.322, 8.495], [4.019, 5.786, 1.86], [0.699, 8.282, 6.753]]}}, "run_times": ["melt and quench on the learned potential PET-MAD-S 1.6 (with VASP's single points, to correct its pressure), 6 runs (97 to 102 atoms): 6,674 to 14,205 s each on 4 vCPUs (AMD EPYC).", "r²SCAN+rVV10 relaxation in VASP, 6 runs (97 to 102 atoms): 423 to 806 s each on 16 vCPUs (AMD EPYC).", "r²SCAN response to a field in VASP, 4 runs (97 to 102 atoms): 580 to 1,418 s each on 16 vCPUs (AMD EPYC, Intel Xeon).", "r²SCAN+rVV10 force constants in VASP, 4 runs (97 to 102 atoms): 697 to 1,181 s each on 16 vCPUs (AMD EPYC, Intel Xeon).", "r²SCAN+rVV10 elastic constants in VASP, 6 runs (97 to 102 atoms): 1,290 to 1,958 s each on 16 vCPUs (AMD EPYC, Intel Xeon).", "HSE06 levels in VASP, 4 runs (97 to 102 atoms): 115 to 152 s each on 16 vCPUs (AMD EPYC, Intel Xeon).", "r²SCAN optical spectrum in VASP, 4 runs (97 to 102 atoms): 478 to 687 s each on 16 vCPUs (AMD EPYC)."]}